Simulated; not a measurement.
{"formula": "KBaAmWO6", "space_group": "F-43m", "property": "band gap", "method": {"name": "HSE06, without phonons or spin–orbit coupling", "program": "our DFT code", "known_error": "We have no test on such magnets, and in our tests on four magnetic dioxides of actinides HSE06 missed the measured gap by 0.3 eV on average."}, "notes": ["The least direct gap is taken within one spin.", "With americium this gap may depend on the code: in our one test, of its diiodide, VASP's was 0.4 eV narrower than our DFT code's.", "HSE06 with spin–orbit coupling isn't set up here for magnets.", "Spin–orbit coupling, which is left out, splits a partly filled f shell, and may change this gap markedly.", "The remaining notes are on the crystal's structure and ground state.", "Nearly all the compounds of Am from which the hull is built are copies of like elements' compounds, so a missing competing phase is likelier than usual.", "A partly filled 5f shell has several states in r²SCAN, and a calculation can end in one that is up to 0.1 eV per atom above the lowest, with another gap and another ranking of the magnetic orders. In our tests against measurement, r²SCAN bound trivalent americium too weakly, by about 0.8 eV for each Am atom, and tetravalent by 0.4. So it can make americium divalent where it really isn't.", "The ground state's moments on americium are the spins alone, without the orbital moments that spin–orbit coupling brings. In trivalent americium, the usual kind, the orbital moment cancels the spin, so americium may really have no moment.", "r²SCAN puts the filled 5f levels of americium too high and the empty ones too low, so the real gap may be much wider than r²SCAN's, as it was by 1.5 to 2 eV in our tests of three dioxides.", "The ground state's two gaps alone don't show whether spin–orbit coupling has inverted the bands.", "r²SCAN can choose the wrong magnetic order, or give one to a crystal that really has none."], "caution": "The crystal's structure or ground state is in some doubt; see the notes after the results.", "values": {"band_gap_eV": 2.15, "gap_type": "indirect", "valence_top_at": "Γ", "conduction_bottom_at": "X", "least_direct_gap_eV": 2.21, "least_direct_gap_at": "X", "band_gap_with_spin_orbit_eV": null}, "structure": {"cell": {"a": 8.469}, "sites": [["K", "4a", 0, 0, 0], ["Ba", "4b", 0.5, 0.5, 0.5], ["Am", "4c", 0.25, 0.25, 0.25], ["W", "4d", 0.75, 0.75, 0.75], ["O", "24g", 0.5224, 0.25, 0.25]], "relaxed_in": "r²SCAN", "starting_structure": "a guess, made by putting other elements into another crystal's structure, with its cell estimated from like compounds, by learned potentials and a fit to DFT's volumes"}, "ground_state": {"method": "r²SCAN", "program": "our DFT code", "energy_above_hull_meV_per_atom": 28, "band_gap_eV": 0.35, "band_gap_with_spin_orbit_eV": 0.2, "magnetic_order": "ferromagnetic", "kind_of_order_is_decided_in_this_method": false}, "notes_on_the_results": {"notes": ["Both edges belong to the majority spin.", "The remaining notes are on the crystal's structure and ground state.", "A distortion to a lower symmetry strains the crystal by up to 1.0% and shifts atoms by up to 0.04 Å, which is averaged out in the structure that is given."]}, "run_times": {"this_property": ["Our DFT code, HSE06 single point with band energies, 2 runs (10 atoms, 48 k-points, bands at 5 k-points, spin-polarised): 86 s to 1.9 min each on 16 vCPUs (AMD EPYC).", "Our DFT code, PBEsol+U single point, 2 runs (10 atoms, 16 k-points, spin-polarised): 14 to 17 s each on 4 vCPUs (Intel Xeon).", "Our DFT code, PBEsol+U search for the lowest filling of the orbitals (10 atoms, 16 k-points, spin-polarised, light settings): 61 s on 4 vCPUs (Intel Xeon).", "Together these used 60 vCPU-minutes."]}}